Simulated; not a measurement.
{"formula": "Ba6CeO8", "space_group": "Fm-3m", "property": "electric field gradients and quadrupole couplings", "method": {"name": "r²SCAN", "program": "dft", "known_error": "In our tests on 74 crystals, 83 quadrupole couplings of various elements lay typically 10% from the measured ones, and within 25% four times in five, though small ones can be far off."}, "notes": ["The gradients are for atoms at rest. Vzz is the tensor's principal value of largest size. A coupling is the size of eQVzz/h, for the isotope's tabulated quadrupole moment Q (Stone, IAEA, INDC(NDS)-0833, 2021). A site's number counts its element's sites in the structure's order.", "Spin–orbit coupling is left out, which can move the gradients at and beside Ce. In our tests it moved some heavy elements' by next to nothing, and Bi's in Bi₂Se₃ by over half.", "The remaining notes are on the crystal's structure and ground state.", "The gap in r²SCAN is typically 20 to 30% too narrow, by our tests."], "values": {"sites": {"Ba": {"Vzz_1e21_V_per_m2": 13.6, "asymmetry": 0.75, "isotope": "137Ba", "quadrupole_coupling_size_MHz": 77.9, "highest_NQR_line_MHz": 42.5}, "Ce": {"Vzz_1e21_V_per_m2": 0.0}, "O1": {"Vzz_1e21_V_per_m2": 0.0}, "O2": {"Vzz_1e21_V_per_m2": 0.43, "asymmetry": 0.0, "Vzz_axis": "along ⟨100⟩ (towards a neighbouring Ce)", "isotope": "17O", "quadrupole_coupling_size_MHz": 0.266, "highest_NQR_line_MHz": 0.08}}}, "structure": {"cell": {"a": 10.917}, "sites": [["Ba", "24d", 0, 0.25, 0.25], ["Ce", "4a", 0, 0, 0], ["O", "8c", 0.25, 0.25, 0.25], ["O", "24e", 0.2093, 0, 0]], "relaxed_in": "r²SCAN", "starting_structure": "a calculated one from the Alexandria database"}, "ground_state": {"method": "r²SCAN", "program": "dft", "energy_above_hull_meV_per_atom": 21, "magnetic_order": "none"}, "notes_on_the_results": {"notes": ["By Löwdin's projections, O2's p orbital along the axis of Vzz holds 1.62 electrons, and the two across it 1.66 each on average. These counts move charge from anions to cations, so they compare only between sites with like neighbours, and to about 0.03 electron. In our tests an imbalance of under 0.2 electron followed the gradient poorly."]}, "run_times": {"this_property": ["r²SCAN single point with electric field gradients (15 atoms, 5×5×5 k-mesh): 15 s on 4 vCPUs (Intel Xeon).", "r²SCAN single point (15 atoms, 5×5×5 k-mesh): 19 s on 4 vCPUs (Intel Xeon).", "Together these used 2.3 vCPU-minutes."]}}